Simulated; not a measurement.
{"formula": "Ca3BiP", "space_group": "P2_1/m", "property": "spin–orbit splittings at the band edges", "method": {"name": "r²SCAN with spin–orbit coupling", "program": "dft", "known_error": "In our tests on 11 semiconductors with no atom heavier than tellurium, r²SCAN's split-off energies were typically 5% under the measured ones (in Carrier and Wei, arXiv:cond-mat/0403409), while its gaps are usually too narrow, and its spin splittings have had only one test against measurement (Sakano et al., arXiv:1205.3005)."}, "notes": ["The bands, and so the gap, were made self-consistent with spin–orbit coupling, with no atom moved.", "The crystal has an inversion, which with time reversal keeps every level twofold, so no band's spins are split."], "caution": "The crystal's structure or ground state is in some doubt; see the notes after the results.", "structure": {"cell": {"a": 8.466, "b": 4.387, "c": 8.54, "beta": 95.94}, "sites": [["Ca", "2e", 0.0724, 0.25, 0.3338], ["Ca", "2e", 0.3119, 0.25, 0.9625], ["Ca", "2e", 0.6352, 0.25, 0.3824], ["Bi", "2e", 0.6426, 0.25, 0.7721], ["P", "2e", 0.1517, 0.25, 0.6655]], "relaxed_in": "r²SCAN+rVV10", "starting_structure": "a calculated one from the Alexandria database"}, "values": {"r²SCAN_gap_without_the_coupling_eV": 0.68, "r²SCAN_gap_with_the_coupling_eV": 0.59, "valence_top_at": "Γ", "conduction_bottom_at": "Γ", "valence_spin_splitting_meV": 0, "valence_spin_splitting_coefficient_α_eV_Å": 0, "conduction_spin_splitting_meV": 0, "conduction_spin_splitting_coefficient_α_eV_Å": 0}, "ground_state": {"method": "r²SCAN+rVV10", "program": "dft", "energy_above_hull_meV_per_atom": 75, "magnetic_order": "none"}, "notes_on_the_results": {"notes": ["Without the coupling, neither edge is a threefold level that lies clear of the other bands, so no split-off energy is given.", "The remaining notes are on the crystal's structure and ground state.", "The crystal lies 75 meV per atom above another structure of this formula, one from OQMD in space group Pnma.", "Spin–orbit coupling narrows the gap in r²SCAN+rVV10 little, if at all. In our tests on such compounds of Pb, Bi or Po, that gap was typically 20 to 30% narrower than HSE06's, which may itself be too wide."]}, "run_times": {"this_property": ["r²SCAN single point, 2 runs (10 atoms): 9 s (36 k-points) and 29 s (140 k-points) on 4 vCPUs (Intel Xeon).", "r²SCAN single point with band energies (10 atoms, 72 k-points, bands at 140 k-points): 10 s on 16 vCPUs (Intel Xeon).", "r²SCAN single point with band energies (10 atoms, 72 k-points, bands at 21 k-points): 24 s on 4 vCPUs (Intel Xeon).", "r²SCAN+SOC single point with band energies (10 atoms, 54 k-points, with a search for the band edges over many further k-points): 20 s on 16 vCPUs (Intel Xeon).", "Together these used 12 vCPU-minutes."]}}